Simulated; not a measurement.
{"formula": "ScCuSi", "space_group": "P-62m", "property": "Seebeck coefficient against doping and temperature", "of": {"carriers": "electrons"}, "method": {"name": "Boltzmann equation at a constant relaxation time, on HSE06's bands with spin–orbit coupling, as our own script fitted them to its levels and r²SCAN's", "program": "The DFT code and BoltzTraP2 26.3.1", "known_error": "In our tests on five undoped semimetals at 300 K, it had the wrong sign in two, and missed the measured coefficients by 8 to 79 μV/K, while it gave another, Fe₂VAl, a false gap of about 1 eV. In later tests with the DFT code on ScAs and WSi₂, whose bands overlap by over 1 eV, it had the right signs, and missed their small coefficients by up to 7 μV/K. Our only test on a doped crystal whose bands overlap by over 0.1 eV in r²SCAN was Cu₃SbSe₄, which is really a semiconductor, and there it missed measured coefficients by up to 370 μV/K."}, "notes": ["Each mass is that of one parabolic band with as many electrons and the same conductivity or Seebeck coefficient. Those are of the electrons alone, and count the undoped crystal's own among them.", "The values without an axis are for grains of all orientations side by side.", "While one sign of carrier conducts, the coefficient depends on how the relaxation time changes with energy, and not on its length. The second set of values has scattering in proportion to the density of states, which in doped crystals missed measurements by more, nearly always falling short, and sometimes had the wrong sign. Among undoped semimetals it had the measured sign in CoSi, NbP, NbAs, TaAs and ScAs, but on r²SCAN's bands not in Fe₂VAl.", "Doping only moves the Fermi level in the static crystal's bands, which is crude at 10²¹ per cm³. Phonon drag and polarons are left out, and whether the crystal can be so doped or so heated isn't calculated."], "caution": "Some of these results are doubtful; see the notes after them.", "values": {"net_doping_per_cm3": [1e+18, 1e+19, 1e+20, 1e+21], "seebeck_coefficient_microvolt_per_K": {"300 K": [-9, -9, -9, -6], "600 K": [-16, -16, -16, -9], "900 K": [-14, -14, -15, -12]}, "seebeck_coefficient_with_scattering_by_density_of_states_microvolt_per_K": {"300 K": [-7, -7, -6, -8], "600 K": [-13, -13, -12, -6], "900 K": [-11, -11, -11, -3]}, "seebeck_coefficient_by_axis_microvolt_per_K": {"a": {"300 K": [-10, -10, -10, -6], "600 K": [-15, -15, -15, -10], "900 K": [-12, -13, -13, -13]}, "c": {"300 K": [-9, -9, -8, -6], "600 K": [-16, -16, -16, -9], "900 K": [-16, -16, -16, -11]}}, "conductivity_over_relaxation_time_1e18_per_ohm_m_s": {"300 K": [100, 100, 100, 120], "600 K": [100, 100, 100, 120], "900 K": [100, 100, 100, 110]}, "conductivity_over_relaxation_time_by_axis_1e18_per_ohm_m_s": {"a": {"300 K": [66, 66, 67, 77], "600 K": [66, 66, 67, 76], "900 K": [67, 67, 68, 74]}, "c": {"300 K": [180, 180, 180, 200], "600 K": [170, 170, 180, 200], "900 K": [170, 170, 180, 190]}}, "undoped_seebeck_coefficient_microvolt_per_K": {"300 K": -9, "600 K": -16, "900 K": -14}, "undoped_seebeck_coefficient_with_scattering_by_density_of_states_microvolt_per_K": {"300 K": -7, "600 K": -13, "900 K": -11}, "undoped_seebeck_coefficient_by_axis_microvolt_per_K": {"a": {"300 K": -10, "600 K": -15, "900 K": -12}, "c": {"300 K": -9, "600 K": -16, "900 K": -16}}, "undoped_conductivity_over_relaxation_time_1e18_per_ohm_m_s": {"300 K": 100, "600 K": 100, "900 K": 100}, "undoped_conductivity_over_relaxation_time_by_axis_1e18_per_ohm_m_s": {"a": {"300 K": 66, "600 K": 66, "900 K": 67}, "c": {"300 K": 180, "600 K": 170, "900 K": 170}}, "undoped_carriers_of_each_sign_per_cm3": {"300 K": 7.5e+20, "600 K": 7.8e+20, "900 K": 8.4e+20}, "fermi_level_above_the_conduction_band_bottom_eV": {"300 K": [0.19, 0.2, 0.21, 0.32], "600 K": [0.19, 0.19, 0.21, 0.32], "900 K": [0.19, 0.19, 0.2, 0.32]}, "conductivity_mass_in_electron_masses": {"300 K": [0.39, 0.39, 0.4, 0.49], "600 K": [0.41, 0.41, 0.42, 0.51], "900 K": [0.45, 0.45, 0.46, 0.55]}, "seebeck_mass_in_electron_masses": {"300 K": [0.9, 0.9, 0.88, 0.75], "600 K": [0.92, 0.92, 0.9, 0.69], "900 K": [0.88, 0.88, 0.87, 0.7]}, "highest_power_factor_over_relaxation_time_1e10_W_per_m_K2_s": {"300 K": 0.89, "600 K": 2.6, "900 K": 2.4}, "doping_at_that_power_factor_per_cm3": {"300 K": 1e+17, "600 K": 1e+17, "900 K": 3e+20}, "seebeck_coefficient_at_that_power_factor_microvolt_per_K": {"300 K": -9, "600 K": -16, "900 K": -15}, "overlap_of_these_bands_eV": 0.83}, "structure": {"cell": {"a": 6.382, "c": 3.935}, "sites": [["Sc", "3f", 0.431, 0, 0], ["Cu", "3g", 0.758, 0, 0.5], ["Si", "1a", 0, 0, 0], ["Si", "2d", "1/3", "2/3", 0.5]], "relaxed_in": "r²SCAN", "starting_structure": "a calculated one from the Materials Project"}, "ground_state": {"method": "r²SCAN", "program": "dft", "energy_above_hull_meV_per_atom": 0, "magnetic_order": "none"}, "notes_on_the_results": {"notes": ["The bands are r²SCAN's, corrected by a fit to HSE06's own levels at 63 k-points. Near the edges the fit misses a point that is left out of it by about 19 meV, on average.", "The bands have an overlap of 0.83 eV, against an overlap of 0.70 eV in r²SCAN with spin–orbit coupling. A narrow gap or an overlap can change much with the method, and these results with it.", "Within 0.3 eV of their bottom, the conduction bands have minima at a point near k = (0.24, 0.19, 0) (6 valleys). Here k is in the reciprocal axes of the conventional cell. Valleys with a barrier of under 15 meV between them count as one.", "BoltzTraP2 interpolated the bands from 634 k-points that symmetry leaves distinct, and misses further points in and around the overlap by about 3 meV.", "If the real crystal has a gap, even HSE06 may leave it too narrow or closed, since the structure was relaxed without one, which can move the bonds that set it.", "The undoped crystal's own electrons and holes change the coefficient by 10 μV/K or more up to 10²¹ per cm³ at 300 K, up to 10²¹ at 600 K and up to 10²¹ at 900 K, and the second set's often at heavier doping and lower temperature too. Those values hang on the overlap, and on giving electrons and holes the same relaxation time.", "The undoped values hang on the overlap, and the coefficient above all on the assumption that electrons and holes have the same relaxation time.", "The highest power factor is sought among the dopings of 10¹⁷ to 10²¹ per cm³ that give the coefficient the carriers' own sign, and leave the Fermi level within 0.5 eV of the overlap. At 300 and 600 K it is still rising at one of those limits. At 300, 600 and 900 K its coefficient is under 100 μV/K in size, so the carriers' own conduction of heat would leave a poor thermoelectric."]}, "run_times": {"this_property": ["r²SCAN+SOC single point with band energies, 9 runs (9 atoms, 539 k-points): from 17 s (bands at 37 k-points) to 48 s (bands at 125 k-points) on 16 vCPUs (AMD EPYC), summing to 4.7 min.", "Gaussian-process model of a hybrid's correction to the bands, 5 runs: 3 to 4 s each on 4 vCPUs (AMD EPYC), summing to 16 s.", "HSE06+SOC single point with band energies, 4 runs (9 atoms, 45 k-points, light settings): from 5.1 min (bands at 12 k-points) to 10 min (bands at 18 k-points) on 16 vCPUs (AMD EPYC), summing to 27 min.", "BoltzTraP2, band interpolation and Boltzmann transport (9 atoms, 20 bands, 634 irreducible k-points): 38 s on 4 vCPUs (AMD EPYC).", "BoltzTraP2, band interpolation and search for valleys (9 atoms, 20 bands, 634 irreducible k-points): 30 s on 4 vCPUs (AMD EPYC).", "Together these used 8.5 vCPU-hours."]}}